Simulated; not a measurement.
{"film": "MoSi2", "face": "tetragonal MoSi₂(112)", "precursor": "MoOCl4", "co_reactants": ["SiCl4", "H2"], "about": "A calculated cycle of thermal atomic layer deposition (ALD), in growth on one face of the film itself, so it says nothing of nucleation on another material. Its values are calculated, and use a measurement only where they say so. The precursor and the process may never have been tried, and volatility wasn't calculated. * marks an adsorbed species, (g) a gas and (s) a solid. Formulas show which atoms are joined, and no multiple bonds.", "caveat": "In rev-vdW-DF2's tests of this slab with Cl, CO and an adatom, a finer k-mesh than the energies' moved an energy of adsorption by up to 0.02 eV (1.8%), a wider cell (where the site was the same) by 0.03 eV (2.3%), and more held layers by 0.09 eV (7.4%), where the percentages are of those energies' mean size. Its outer atoms shift off their symmetric places, in patterns that lie within 0.02 eV a cell of one another. The film is taken to be this form of the crystal, though it may grow in another, or be amorphous.", "series": ["Thermal ALD on tetragonal MoSi₂(112) with SiCl4 and then H2, in which the metal's precursor changes", "Thermal ALD on tetragonal MoSi₂(112) from MoOCl4, in which the co-reactant changes", "Thermal ALD from MoOCl4 and SiCl4 and then H2, in which the film or its face changes"], "conditions": "MoOCl4 at 10 Pa for 2 s, then SiCl4 at 100 Pa for 10 s, then H2 at 100 Pa for 10 s, each followed by 5 s in vacuum.", "method": {"slab": "The slab was cut from the crystal at rev-vdW-DF2's lattice (a = 3.215, c = 7.867 Å), and is 8.3 Å thick, with its lowest 57% of atoms held and Si outermost. In rev-vdW-DF2 it had the lowest surface energy of 19 endings of 9 low-index faces that aren't polar, each in its smallest cell, at chemical potentials midway between those of the film's equilibria with its two neighbouring solids.", "dft": "Plane-wave PAW DFT in our DFT code. Each adsorbed fragment and each step was calculated alone on a slab about 11 to 14 Å wide. Learned potentials proposed poses and paths, and rev-vdW-DF2 gave the structures and the adsorbates' harmonic vibrations. r²SCAN+rVV10, optB88-vdW and RPBE are single points on those. optB88-vdW is close kin to rev-vdW-DF2, so their agreement shows little. RPBE has no dispersion, and can leave a molecule unbound on those structures, which acts as a false barrier to its landing, so its kinetics means little for bulky precursors.", "network": "The steps were listed by rule: the loss of each ligand, the scissions of small fragments, chosen transfers of H and of ligands, and the ways to volatile products. A step outside that list may be faster. A metal complex or silane that any of our cycles doses is taken only in the pose in which it lands, even where a step makes it on the face. Some have a form that is lower by 0.2 to about 2 eV, so such a step can be far too slow.", "rates": "Harmonic transition-state theory, on the adsorbates' own modes less a saddle's lowest, with those under 50 cm⁻¹ raised to that, and ideal gases with their full entropy. There's no tunnelling, and equivalent paths count once. Diffusion and a molecule's landing in its adsorbed state are assumed to have no barrier. An atom joins or leaves a solid, with no barrier, as a bare adatom. On a flat face a lone one usually lies well above the solid, so the last ligand may leave more easily at a real step or island. A metal atom can also do so with one of the face's O, as at a kink, and in a further run with one halogen. Either can give etching, which may or may not be real. Where DFT's layers of a compound film's own elements, or of Al or Zn, gather into islands, atoms also pass straight between those and the solids, which can speed etching as well as growth, though a step's values are a lone adatom's. Other atoms first have to leave theirs.", "simulation": "Our own mean-field rate equations, with 15 sites a nm² and nothing fitted to measurements, ran from the clean face for up to 100 cycles. Residues can go on building up for thousands, so even a growth that isn't marked as still changing may later fall, or stop. By-products never return, one with a metal, Si or B but no C or H leaves no faster than its vapour pressure in that functional allows (where it isn't also a reactant, and the calculated solids and 100 Pa of O2 can make it up; RPBE's is often many powers of ten above the others', and can give false etching), and the face keeps its structure. In a cycle, residues stay on top and block the face, and a solid that their chemical potentials favour is only noted. The precursor was also run by itself, on the steps that all its cycles on this face share, and once more with its metal's carbides, nitrides, oxides and phosphides free to grow and one atomic layer of the film within reach. Any carbon of its own can also become graphite, with no barrier, in a third such run, and in no other. In those three its own O, and its N except on a nitride, are crowded as its other fragments are. No other solid has a surface of its own, so the model can miss the growth of an oxide that ends a real window. The cycles ended sooner only where they repeated exactly, or were very slow to integrate. Any others are marked as still changing if their deposit varied by over 5% plus 0.005 atoms a nm² in the last 30, unless they swing. A swing's mean can depend on the time steps. The metal and each calculated compound of the film's two elements can grow, with no barrier to nucleation or to mixing, though a bare metal atom reaches a compound only through its pure solid, and one atomic layer of the earlier film can react in each cycle, or in the whole of a reactant's run by itself. Many windows rest on that depth. Si or B that nothing takes up stays adsorbed, so its dose limits itself by assumption. Bare foreign adatoms that are under 1e-20 a site name no solid, unless the face also holds islands of them, or bare carbon chains.", "crowding": "A fragment's binding weakens as in DFT's layers of it, or of one with the same two or more atoms other than H, and steeply beyond the densest, which a small cell can make too sharp for a large ligand. Any other, and NH3, is raised by the layer's spreading pressure times its van der Waals footprint, and if it's volatile by at most its binding. Any attraction in DFT's layers is left out, unless single atoms gather into islands. A gas with a calculated vapour pressure counts as volatile above 1e-4 Pa, a sharp switch that can itself start or stop the growth. Only this cycle's own layers lend their curves, so another cycle on this face may crowd the same fragment differently. A molecule that may lie on top of the layer takes almost no room, so one that evaporates slowly can pile up past a layer. A metal complex's saddle is raised as its reactants are, and any other by the mean of its two sides. There are no hydrogen bonds between unlike species, so NH3 and H2O are hindered too much. In 5678 of our rev-vdW-DF2 calculations of a fragment or a saddle in a layer of another, made after this rule was chosen, the mean rise was 0.52 eV, and 0.80 eV by this rule, whose mean error was 0.50 eV (77% of the rises' mean size). 40% of those layers were of O, CO, Cl or F, and 75% on pure metals. A full layer can jam, since a step's products need their whole size in it, which can give a false lack of growth. Growth can be very sensitive to those sizes: making one residue 7% smaller cut one cycle's a hundredfold, and giving fragments that differ only in H their own sizes, in place of one, moved some onsets by over 200 K, in several functionals alike. The model also assumes that H crowds only H, that bare metal atoms crowd only each other, that a co-reactant's own O, N, halogen, Si, B, Al or Zn species crowd only each other (but for O beside a halide or oxide precursor), and that all the rest crowd each other. In DFT's layers those groups do crowd each other. The assumption stands in for a real layer's defects and for reactions on top of it, so the groups' amounts can add up to more than a real face holds. One further run has a single group."}, "checks_against_measurements": ["This model missed our pass mark against published processes (70% of each outcome right, and temperatures within 50 K, better than guessing their median and 75% in order). So did an earlier version, whose cases guided its changes. It ran at its own doses, on flat faces, and is fitted to no case, but wasn't built blind to any. Growth counted, self-limited or not, at any temperature that the paper tried, unless one foreign solid stayed favoured. The figures are rev-vdW-DF2's. Its new cases are too few for a pass. Of 6 processes that grew the metal, it grew it in 3, but all of those are just old cases with one more dose. In 6 that grew an oxide or a nitride, it grew no metal, but nothing else either. For 7 precursors, its temperatures of decomposition were a mean 219 K from the published ones (42% of the absolute temperature; +162 K with its sign), or 120 K (23%; +40 K) if their carbon can become graphite, against 85 K for guessing their median. Many of the published ones are only upper bounds, and one is disputed. On the old cases, which are no test of the changes, it grew the metal in 19 of the 24 that did (RPBE in 4, and rev-vdW-DF2 in 2 if every adsorbate crowds every other), and wrongly in 3 of the 11 that didn't. It was off by 78 K (16%; +58 K) in 18 lowest reported temperatures of growth, against 47 K for guessing, and by 267 K (50%; +255 K) in 8 of decomposition, or 126 K (24%; +37 K) with graphite, against 86 K. Temperatures outside 50 to 650 °C count as those ends, and without graphite 9 of the 15 precursors didn't decompose below 650 °C. Most of the processes that grew the metal burn the ligands of Ru, Rh or Ir, and none confirms the model's growth from a chloride, or of a silicide or an aluminide.", "Against the tabulated enthalpies of 26 whole reactions of 12 precursors (halides, carbonyls and RuO₄), for each molecule of precursor, the mean absolute error was 1.57 eV (47% of the mean size) in rev-vdW-DF2, 1.59 (47%) in r²SCAN+rVV10, 1.94 (57%) in optB88-vdW and 1.76 (52%) in RPBE. Every one was too far uphill in every method, so the methods' spread doesn't show this error. VASP repeated three of them in all but RPBE, and was a further 0.05 to 0.36 eV uphill (2% to 13% of the error). In rev-vdW-DF2, 93 differences between them of over 0.3 eV (5.1 on average) were 15% off, and 95% had the right sign. So rev-vdW-DF2 missed our pass mark (0.5 eV and 15%). For 3 that burn two precursors' ligands, the mean absolute error was 5.53 eV (8.9% of the mean size) in rev-vdW-DF2, 4.46 (7.1%) in r²SCAN+rVV10, 5.67 (9.1%) in optB88-vdW and 4.88 (7.8%) in RPBE. So rev-vdW-DF2 missed our pass mark (the same).", "Against 15 barriers of small molecules on Ru, Rh, Ir and NiAl, derived from measurements (three are those of functionals that match molecular beams, one of them RPBE), the mean absolute error was 0.41 eV (46% of the mean size) in rev-vdW-DF2, 0.50 (55%) in r²SCAN+rVV10, 0.35 (39%) in optB88-vdW and 0.16 (18%) in RPBE. On average rev-vdW-DF2 put the 7 from the gas 0.56 eV (77%) too low, the 5 splittings on the surface 0.29 eV (31%) too low and the 3 recombinations 0.28 eV (22%) too high. In rev-vdW-DF2, 29 differences between them of over 0.2 eV (0.87 on average) were 58% off, and 86% had the right sign. So rev-vdW-DF2 missed our pass mark (0.2 eV and 25%, with differences under 50% off and 85% right in sign). RPBE met it. Trends between faces are barely tested. No measured case had a halogen, a precursor or a large ligand, or was on Mo or a silicide.", "Against 9 binding energies of H, O and small molecules on Ru, Rh and Ir, derived from measurements, the mean absolute error was 0.33 eV (29% of the mean size) in rev-vdW-DF2, 0.49 (43%) in r²SCAN+rVV10, 0.33 (29%) in optB88-vdW and 0.29 (25%) in RPBE. In rev-vdW-DF2, all of them were too strong. RPBE's error is mostly that of NH₃ and two alkanes, which it binds too weakly or not at all. In rev-vdW-DF2, 7 differences between them of over 0.2 eV (0.61 on average) were 25% off, and 100% had the right sign. So rev-vdW-DF2 missed our pass mark (0.2 eV and 25%, with differences under 50% off and 85% right in sign). Trends between faces are barely tested. No measured case had a halogen, a precursor or a large ligand, or was on Mo or a compound."], "this_network": {"fragments": 47, "steps": {"with a saddle": 68, "with no saddle on their lowest proposed path": 5, "with an estimated top": 1, "dropped, since a fragment of theirs falls apart by itself": 1}, "layers": 9}, "how_steps_are_given": "Each functional's list is the reaction energy and the barrier (electronic, in eV), and log10 of the rate constant per second at 200, 300 and 400 °C. All are for the bare face, and count from reactants that lie apart, so crowding changes them. A rate is the constant times each reactant's coverage, and a landing's is for one site at its dose's pressure. The bonds and the prefactor are rev-vdW-DF2's, and the prefactor goes with the electronic barrier at 300 °C. The lists of fastest steps rank only scissions, chosen transfers and desorption, and not additions or most other reverse steps, which may be faster.", "cycle": {"simulation": "rev-vdW-DF2's at 400 °C", "outcome": "no growth of MoSi2, with solid SiO2 favoured", "route": "A closed route for one unit of film, which doesn't run at any useful rate. It's pieced together from the commonest steps in any of that simulation's cycles, with a preference for taking up a co-reactant and for ordinary by-products.", "net": {"reaction": "MoOCl4(g) + 2 SiCl4(g) + 7 H2(g) → MoSi2(s) + 12 HCl(g) + H2O(g)", "electronic energy, and free energy at 200, 300 and 400 °C with each gas at 1 bar, in eV": {"rev-vdW-DF2": [5.3, 3.11, 2.62, 2.13], "r²SCAN+rVV10": [5.49, 3.31, 2.81, 2.33], "optB88-vdW": [6.29, 4.11, 3.62, 3.13], "RPBE": [4.78, 2.6, 2.1, 1.62]}, "agreement": "The functionals agree on the sign at 300 °C, where they differ by up to 1.52 eV, or 55% of its mean size.", "by_other_methods": {"about": "Enthalpy at 298 K, partly from measurement. The gases and the solid's free atoms are in each method, in Gaussians, with rev-vdW-DF2's vibrations. The atoms condense by their elements' measured enthalpies of sublimation (CRC Handbook, 2000), and a compound forms from its elements in rev-vdW-DF2. It has no spin–orbit coupling, whose lowering of a heavy atom would put deposition further downhill. No rate or simulation uses it. Against the tabulated enthalpies of 12 reductions of gaseous halides and oxides by H₂, the mean absolute error was 0.46 eV (20% of the mean size) in ωB97M-V, 0.55 (23%) in ωB97M(2) and 0.35 (15%) in CCSD(T). So ωB97M-V missed our pass mark (0.5 eV and 15%). On the 26 reactions by which the slabs' methods were checked, the mean absolute error was 0.72 eV (21% of the mean size) in ωB97M-V, 0.85 (25%) in ωB97M(2) and 0.32 (9.4%) in CCSD(T). On the 3 that burn ligands, the mean absolute error was 1.68 eV (2.7% of the mean size) in ωB97M-V, 1.68 (2.7%) in ωB97M(2) and 0.32 (2.1%) in CCSD(T) (on the 1 that gave a value). No scored case had Rh or Ir.", "enthalpy_at_25_°C_eV": {"CCSD(T)": 3.39, "ωB97M-V": 3.42, "ωB97M(2)": 4.06}}}, "doses": [{"dose": "MoOCl4", "sum": "29/21 MoSi2(s) + MoOCl4(g) → 10/21 Mo5Si3(s) + 4/3 SiCl3* + O*", "steps": [{"step": "MoOCl4(g) → MoOCl4*", "rev-vdW-DF2": [-2.91, 0.0, 3.7, 3.7, 3.6], "r²SCAN+rVV10": [-3.27, 0.0, 3.7, 3.7, 3.6], "optB88-vdW": [-2.97, 0.0, 3.7, 3.7, 3.6], "RPBE": [-1.55, 0.0, 3.7, 3.7, 3.6]}, {"step": "MoOCl4* → MoOCl3* + Cl*, with no saddle by assumption", "note": "Many starts of MoOCl4* fell apart as they relaxed on the learned potential PET-MAD, so the simulation lets it split and rejoin with no saddle, beside any path that has one. DFT didn't test that.", "reaction_energy_eV": {"rev-vdW-DF2": -1.36, "r²SCAN+rVV10": -1.49, "optB88-vdW": -1.27, "RPBE": -1.09}}, {"step": "MoOCl3* → MoOCl2* + Cl*", "rev-vdW-DF2": [-0.94, 0.04, 12.1, 12.2, 12.2], "r²SCAN+rVV10": [-1.12, 0.03, 12.3, 12.3, 12.3], "optB88-vdW": [-0.94, 0.01, 12.4, 12.4, 12.4], "RPBE": [-1.19, 0.0, 12.7, 12.7, 12.6], "bonds_at_the_saddle": "Mo–Cl 3.07 Å", "log10_prefactor": 12.5}, {"step": "MoOCl2* → MoCl2* + O*", "rev-vdW-DF2": [-0.62, 0.26, 9.9, 10.4, 10.7], "r²SCAN+rVV10": [-0.61, 0.33, 9.1, 9.7, 10.1], "optB88-vdW": [-0.62, 0.28, 9.7, 10.2, 10.6], "RPBE": [-0.72, 0.26, 9.9, 10.3, 10.7], "bonds_at_the_saddle": "Mo–O 2.26 Å", "log10_prefactor": 12.7}, {"step": "MoCl2* → MoCl* + Cl*", "rev-vdW-DF2": [-0.19, 0.7, 5.4, 6.7, 7.7], "r²SCAN+rVV10": [-0.13, 0.85, 3.9, 5.4, 6.5], "optB88-vdW": [-0.24, 0.68, 5.7, 6.9, 7.8], "RPBE": [-0.37, 0.71, 5.4, 6.7, 7.6], "bonds_at_the_saddle": "Mo–Cl 2.90 Å", "log10_prefactor": 12.9}, {"step": "MoCl* → Mo* + Cl*", "rev-vdW-DF2": [0.62, 1.07, 1.0, 2.9, 4.3], "r²SCAN+rVV10": [0.63, 1.17, -0.2, 2.0, 3.5], "optB88-vdW": [0.62, 1.07, 1.0, 2.9, 4.3], "RPBE": [0.61, 1.15, 0.1, 2.2, 3.7], "bonds_at_the_saddle": "Mo–Cl 2.97 Å", "log10_prefactor": 12.3}, {"step": "Mo* → Mo(s)", "reaction_energy_eV": {"rev-vdW-DF2": -0.7, "r²SCAN+rVV10": -0.64, "optB88-vdW": -0.71, "RPBE": -0.48}}, {"step": "5/7 MoSi2(s) → 1/7 Mo5Si3(s) + Si*", "times": "29/15", "reaction_energy_eV": {"rev-vdW-DF2": 0.59, "r²SCAN+rVV10": 0.69, "optB88-vdW": 0.53, "RPBE": 0.58}}, {"step": "5/3 Mo(s) + Si* → 1/3 Mo5Si3(s)", "times": "3/5", "reaction_energy_eV": {"rev-vdW-DF2": -1.03, "r²SCAN+rVV10": -1.2, "optB88-vdW": -0.97, "RPBE": -1.04}}, {"step": "Cl* + Si* → SiCl*", "times": "4/3", "rev-vdW-DF2": [0.59, 0.89, 3.0, 4.7, 5.8], "r²SCAN+rVV10": [0.56, 1.07, 1.0, 3.0, 4.4], "optB88-vdW": [0.61, 0.84, 3.6, 5.1, 6.2], "RPBE": [0.62, 0.97, 2.2, 4.0, 5.2], "bonds_at_the_saddle": "Si–Cl 2.22 Å", "log10_prefactor": 12.5}, {"step": "SiCl* + Cl* → SiCl2*", "times": "4/3", "rev-vdW-DF2": [0.26, 0.56, 6.3, 7.3, 8.1], "r²SCAN+rVV10": [0.31, 0.68, 5.0, 6.3, 7.1], "optB88-vdW": [0.18, 0.5, 6.9, 7.8, 8.5], "RPBE": [0.37, 0.69, 4.9, 6.2, 7.1], "bonds_at_the_saddle": "Cl–Si 2.32 Å", "log10_prefactor": 12.2}, {"step": "SiCl2* + Cl* → SiCl3*", "times": "4/3", "rev-vdW-DF2": [0.32, 0.55, 6.5, 7.5, 8.3], "r²SCAN+rVV10": [0.35, 0.65, 5.4, 6.6, 7.5], "optB88-vdW": [0.26, 0.6, 6.0, 7.1, 7.9], "RPBE": [0.12, 0.74, 4.6, 5.9, 6.9], "bonds_at_the_saddle": "Cl–Si 2.62 Å", "log10_prefactor": 12.4}]}, {"dose": "SiCl4", "sum": "2 SiCl4(g) → 2 SiCl3* + 2 Cl*", "steps": [{"step": "SiCl4(g) → SiCl4*", "times": "2", "rev-vdW-DF2": [-0.41, 0.0, 4.8, 4.8, 4.7], "r²SCAN+rVV10": [-0.42, 0.0, 4.8, 4.8, 4.7], "optB88-vdW": [-0.52, 0.0, 4.8, 4.8, 4.7], "RPBE": [0.23, 0.23, -0.9, -0.3, 0.2]}, {"step": "SiCl4* → SiCl3* + Cl*", "times": "2", "rev-vdW-DF2": [-1.45, 4.0, 5.5, 6.5], "r²SCAN+rVV10": [-1.54, 0.95, 2.5, 4.3, 5.5], "optB88-vdW": [-1.46, 0.87, 3.4, 5.0, 6.1], "RPBE": [-1.36, 1.13, 0.7, 2.7, 4.2], "bonds_at_the_saddle": "Si–Cl 2.16 Å", "log10_prefactor": 12.7}]}, {"dose": "H2", "sum": "10/21 Mo5Si3(s) + 10/3 SiCl3* + 7 H2(g) + 2 Cl* + O* → 50/21 MoSi2(s) + 12 HCl(g) + H2O(g)", "steps": [{"step": "SiCl3* → SiCl2* + Cl*", "times": "10/3", "rev-vdW-DF2": [-0.32, 0.23, 10.1, 10.5, 10.8], "r²SCAN+rVV10": [-0.35, 0.3, 9.3, 9.8, 10.2], "optB88-vdW": [-0.26, 0.34, 8.8, 9.5, 9.9], "RPBE": [-0.12, 0.61, 6.0, 7.1, 7.9], "bonds_at_the_saddle": "Cl–Si 2.62 Å", "log10_prefactor": 12.5}, {"step": "SiCl2* → SiCl* + Cl*", "times": "10/3", "rev-vdW-DF2": [-0.26, 0.29, 9.4, 10.0, 10.4], "r²SCAN+rVV10": [-0.31, 0.37, 8.6, 9.3, 9.8], "optB88-vdW": [-0.18, 0.32, 9.1, 9.7, 10.1], "RPBE": [-0.37, 0.32, 9.2, 9.8, 10.2], "bonds_at_the_saddle": "Cl–Si 2.32 Å", "log10_prefactor": 12.6}, {"step": "H2(g) → H2*", "times": "7", "rev-vdW-DF2": [-0.06, 0.0, 5.8, 5.7, 5.7], "r²SCAN+rVV10": [-0.06, 0.0, 5.8, 5.7, 5.7], "optB88-vdW": [-0.08, 0.0, 5.8, 5.7, 5.7], "RPBE": [0.02, 0.02, 5.8, 5.7, 5.7]}, {"step": "SiCl* → Cl* + Si*", "times": "10/3", "rev-vdW-DF2": [-0.59, 0.3, 9.5, 10.1, 10.4], "r²SCAN+rVV10": [-0.56, 0.52, 7.2, 8.1, 8.8], "optB88-vdW": [-0.61, 0.23, 10.3, 10.7, 11.0], "RPBE": [-0.62, 0.35, 9.0, 9.6, 10.1], "bonds_at_the_saddle": "Si–Cl 2.22 Å", "log10_prefactor": 12.7}, {"step": "1/7 Mo5Si3(s) + Si* → 5/7 MoSi2(s)", "times": "10/3", "reaction_energy_eV": {"rev-vdW-DF2": -0.59, "r²SCAN+rVV10": -0.69, "optB88-vdW": -0.53, "RPBE": -0.58}}, {"step": "H2* → 2 H*", "times": "7", "rev-vdW-DF2": [-0.98, 0.7, 3.0, 4.2, 4.9], "r²SCAN+rVV10": [-1.19, 0.66, 3.4, 4.5, 5.2], "optB88-vdW": [-1.0, 0.76, 2.4, 3.6, 4.5], "RPBE": [-0.97, 0.78, 2.2, 3.4, 4.3], "bonds_at_the_saddle": "H–H 0.95 Å", "log10_prefactor": 10.3}, {"step": "Cl* + H* → HCl*", "times": "12", "rev-vdW-DF2": [1.75, 1.96, -7.1, -3.6, -1.1], "r²SCAN+rVV10": [1.94, 2.19, -9.5, -5.5, -2.7], "optB88-vdW": [1.8, 2.05, -8.0, -4.3, -1.7], "RPBE": [1.74, 2.02, -7.7, -4.0, -1.5], "bonds_at_the_saddle": "Cl–H 1.47 Å", "log10_prefactor": 13.7}, {"step": "HCl* → HCl(g)", "times": "12", "rev-vdW-DF2": [0.27, 0.27, 11.5, 11.9, 12.1], "r²SCAN+rVV10": [0.29, 0.29, 11.3, 11.7, 12.0], "optB88-vdW": [0.3, 0.3, 11.2, 11.6, 11.9], "RPBE": [-0.01, 0.0, 13.0, 13.1, 13.1], "log10_prefactor": 14.2}, {"step": "H* + O* → OH*", "rev-vdW-DF2": [0.08, 1.56, -2.8, 0.0, 2.0], "r²SCAN+rVV10": [0.05, 1.69, -4.2, -1.1, 1.0], "optB88-vdW": [0.15, 1.65, -3.8, -0.8, 1.3], "RPBE": [-0.15, 1.58, -3.0, -0.2, 1.8], "bonds_at_the_saddle": "O–H 1.29 Å", "log10_prefactor": 13.7}, {"step": "OH* + H* → H2O*", "rev-vdW-DF2": [1.42, 1.82, -6.1, -2.8, -0.5], "r²SCAN+rVV10": [1.54, 1.97, -7.7, -4.2, -1.6], "optB88-vdW": [1.52, 1.92, -7.2, -3.7, -1.3], "RPBE": [1.43, 1.92, -7.2, -3.7, -1.3], "bonds_at_the_saddle": "O–H 1.27 Å", "log10_prefactor": 13.2}, {"step": "H2O* → H2O(g)", "rev-vdW-DF2": [0.44, 0.44, 11.1, 11.7, 12.1], "r²SCAN+rVV10": [0.56, 0.56, 9.9, 10.7, 11.2], "optB88-vdW": [0.42, 0.42, 11.3, 11.9, 12.3], "RPBE": [0.13, 0.13, 13.0, 13.1, 13.1], "log10_prefactor": 15.6}]}]}, "competing_reactions": {"fastest_steps_of_each_reactant_and_ligand": {"MoOCl4*": [{"step": "MoOCl4* → MoOCl3* + Cl*, with no saddle by assumption", "values": "as above"}, {"step": "MoOCl4* → MoOCl3* + Cl*", "rev-vdW-DF2": [-1.36, 0.19, 10.8, 11.2, 11.4], "r²SCAN+rVV10": [-1.49, 0.17, 11.0, 11.3, 11.5], "optB88-vdW": [-1.27, 0.18, 10.9, 11.2, 11.4], "RPBE": [-1.09, 0.07, 12.1, 12.2, 12.3], "bonds_at_the_saddle": "Mo–Cl 3.25 Å", "log10_prefactor": 12.8}, {"step": "MoOCl4* → MoCl4* + O*", "note": "Its top isn't a converged saddle, but is held where a learned potential's was. In DFT further bonds parted beyond its top.", "rev-vdW-DF2": [-0.35, 0.25, 9.7, 10.2, 10.5], "r²SCAN+rVV10": [-0.48, 0.14, 10.9, 11.1, 11.3], "optB88-vdW": [-0.38, 0.18, 10.5, 10.8, 11.0], "RPBE": [-0.08, 0.64, 5.6, 6.7, 7.6], "log10_prefactor": 12.3}, {"step": "MoOCl4* → MoOCl4(g)", "rev-vdW-DF2": [2.91, 2.91, -13.0, -7.8, -4.2], "r²SCAN+rVV10": [3.27, 3.27, -16.9, -11.0, -6.9], "optB88-vdW": [2.97, 2.97, -13.7, -8.3, -4.6], "RPBE": [1.55, 1.55, 1.5, 4.1, 6.0], "log10_prefactor": 17.8}], "SiCl4*": [{"step": "SiCl4* → SiCl4(g)", "rev-vdW-DF2": [0.41, 0.41, 12.0, 12.5, 12.9], "r²SCAN+rVV10": [0.42, 0.42, 11.8, 12.4, 12.8], "optB88-vdW": [0.52, 0.52, 10.8, 11.6, 12.1], "RPBE": [-0.23, 0.0, 13.0, 13.1, 13.1], "log10_prefactor": 16.1}, {"step": "SiCl4* → SiCl3* + Cl*", "values": "as above"}], "H2*": [{"step": "H2* → H2(g)", "rev-vdW-DF2": [0.06, 0.06, 11.5, 11.4, 11.4], "r²SCAN+rVV10": [0.06, 0.06, 11.5, 11.5, 11.4], "optB88-vdW": [0.08, 0.08, 11.3, 11.3, 11.2], "RPBE": [-0.02, 0.0, 12.3, 12.1, 12.0], "log10_prefactor": 12.0}, {"step": "H2* → 2 H*", "values": "as above"}, {"step": "H2* + O* → OH* + H*", "rev-vdW-DF2": [-0.91, 0.76, 1.8, 3.2, 4.1], "r²SCAN+rVV10": [-1.14, 0.68, 2.7, 3.9, 4.7], "optB88-vdW": [-0.84, 0.85, 0.9, 2.4, 3.4], "RPBE": [-1.12, 0.84, 1.1, 2.5, 3.5], "bonds_at_the_saddle": "H–H 0.95 Å, H–O 1.34 Å", "log10_prefactor": 9.9}]}, "the_precursor_alone": {"about": "One dose and purge of the precursor on the clean face at 400 °C, in rev-vdW-DF2's simulation.", "gases_given_off_less_taken_up_per_nm2": {"MoOCl4(g)": -190, "MoOCl3(g)": 180, "Cl2(g)": 65, "MoCl4(g)": 13, "SiCl2(g)": 5.6, "SiCl4(g)": 4.4}, "left_on_each_nm2": {"O*": 8.1, "Cl*": 3.4}, "doubt": "For its gases to leave at 400 °C, the model's crowding has to weaken their binding: Cl2's by at least 2.5 eV. On a real face they may stay, or react in another way.", "one_of_its_routes": "MoOCl4(g) → MoOCl3(g) + 1/2 Cl2(g)", "steps": [{"step": "MoOCl4(g) → MoOCl4*", "values": "as above"}, {"step": "MoOCl4* → MoOCl3* + Cl*, with no saddle by assumption", "values": "as above"}, {"step": "MoOCl3* → MoOCl3(g)", "rev-vdW-DF2": [3.14, 3.14, -13.4, -7.7, -3.8], "r²SCAN+rVV10": [3.37, 3.37, -15.8, -9.7, -5.5], "optB88-vdW": [3.08, 3.08, -12.7, -7.2, -3.3], "RPBE": [1.42, 1.42, 4.9, 7.4, 9.1], "log10_prefactor": 19.9}, {"step": "2 Cl* → Cl2(g)", "times": "1/2", "note": "No minimum was found for Cl2*, whose pieces stand for it.", "rev-vdW-DF2": [4.72, 4.72, -34.5, -25.9, -19.8], "r²SCAN+rVV10": [5.14, 5.14, -38.9, -29.5, -22.9], "optB88-vdW": [4.8, 4.8, -35.3, -26.5, -20.4], "RPBE": [4.32, 4.32, -30.2, -22.3, -16.8], "log10_prefactor": 15.7}]}, "by_thermodynamics": {"about": "Each reactant's most favourable overall reaction by itself or with the film, whatever its rate, among the calculated solids and this network's gases, by rev-vdW-DF2's free energy at 300 °C.", "MoOCl4": {"reaction": "3/2 MoSi2(s) + MoOCl4(g) → 1/2 Mo5Si3(s) + 1/2 SiO2(s) + SiCl4(g)", "electronic energy, and free energy at 200, 300 and 400 °C with each gas at 1 bar, in eV": {"rev-vdW-DF2": [-3.5, -3.35, -3.32, -3.3], "r²SCAN+rVV10": [-3.98, -3.83, -3.8, -3.78], "optB88-vdW": [-3.7, -3.55, -3.52, -3.5], "RPBE": [-3.07, -2.92, -2.89, -2.87]}, "agreement": "The functionals agree on the sign at 300 °C, where they differ by up to 0.91 eV, or 27% of its mean size."}, "SiCl4": "none", "H2": "none"}, "decomposition_in_the_gas": {"method": "Single points in Gaussian bases in our DFT code, on PBE0-D3(BJ) structures, for the single steps that a search with the learned potential OrbMol-v2 found likeliest. Saddles have transition-state theory's rates, and bonds that break without one a ceiling, from rejoining at every collision. The rates are for 10 Pa of the vapour in 100 Pa of N2, and are forward ones alone, so less is lost where the products rejoin. Surfaces, chains and routes of several steps aren't counted, and can be far faster. Against 5 measured rates of silanes' and aluminium alkyls' eliminations at high pressure, the rates were off by a mean factor of 18.1 in ωB97M-V, 19.8 in PBE0-D3(BJ) and 86.0 in r²SCAN-D4. As free-energy barriers, in ωB97M-V, 8 differences between them of over 0.2 eV (0.68 on average) were 29% off, and 100% had the right sign. So ωB97M-V missed our pass mark (tenfold, with differences under 50% off and 85% right in sign). No transition metal's rate was checked, nor the slowing at low pressure. These rates aren't in the simulation.", "MoOCl4": {"fastest_at_400_°C": "MoOCl4 → MoOCl3 + Cl", "log10 of a ceiling on the calculated channels' forward rate per second at 200, 300 and 400 °C": {"ωB97M-V": [-3.8, -0.9, 1.0], "PBE0-D3(BJ)": [-5.6, -2.3, -0.1], "r²SCAN-D4": [-8.2, -4.3, -1.8], "ωB97M(2)": [-5.7, -2.4, -0.2], "CCSD(T)": [-4.7, -1.6, 0.4]}}, "SiCl4": {"fastest_at_400_°C": "SiCl4 → SiCl3 + Cl", "log10 of a ceiling on the calculated channels' forward rate per second at 200, 300 and 400 °C": {"ωB97M-V": [-33.7, -25.2, -19.3], "PBE0-D3(BJ)": [-31.8, -23.6, -18.0], "r²SCAN-D4": [-31.6, -23.5, -17.9], "ωB97M(2)": [-33.3, -24.9, -19.1], "CCSD(T)": [-32.7, -24.4, -18.6]}}, "H2": {"fastest_at_400_°C": "H2 → 2 H", "log10 of a ceiling on the calculated channels' forward rate per second at 200, 300 and 400 °C": {"ωB97M-V": [-39.8, -31.6, -25.8], "PBE0-D3(BJ)": [-38.0, -30.1, -24.5], "r²SCAN-D4": [-39.4, -31.3, -25.6], "ωB97M(2)": [-39.8, -31.6, -25.8], "CCSD(T)": [-40.2, -31.9, -26.1]}}}}, "simulated_growth": {"about": "Simulated every 25 °C. Growth is the metal's atoms a nm² in the last cycle, and counts from 0.15. It's unlimited, as in chemical vapour deposition, if it's over 30 or if a dose of the precursor by itself still deposits over a quarter as much after 200 to 1,900 s of it, on the shared steps, which lack any traps or routes that this cycle's add. That deposit may then still be changing, by tenfold or more. What one reactant deposits otherwise is named at about that share, and etching is a net loss of the metal. Such rates assume an endless supply of gas. Self-limited growth needn't be saturated, since the cycle may clear the residues that stop a reactant by itself. A window is where growth is self-limited, the metal's share of the deposit is within 9 at.% of the film's, the precursor doesn't go on depositing with its residues, and no foreign solid is named. One is named only if it's favoured at the end of every dose (in unlimited growth, of the precursor's), among the elements and the incomplete set of compounds, nearly all binary, that were calculated. The face also has to hold over one atom a nm² of each of its foreign elements, even if only in whole ligands, so a solid may be favoured within a window too. Of several, the one that gains most for each of its atoms is named, though another may be more stable. Where the cycles swing, and no solid passes that test in all of them, one that passes it in over half of them is named. All four functionals put every checked deposition from a halide, a carbonyl or RuO4 too far uphill, by about half of its enthalpy's mean size, so a lack of growth, or etching, may be false even where they agree.", "doubt": "SiO leaves as fast as its vapour pressure in the model allows at 550 to 650 °C in rev-vdW-DF2; 550 to 650 °C in optB88-vdW. That rate is an upper bound, and the pressure can be several powers of ten off, so any etching, onset or end of growth there is unsure. Up to 400 °C the film is etched as MoOCl3 in only some functionals (175 to 400 °C in RPBE), so that may be their error. Near or below the simulated amounts of Cl* and O*, DFT's layers rebuild the face or react, so their saturation is unsure, and a real face may go on reacting.", "rev-vdW-DF2": {"outcomes": {"50 to 450 °C": "no growth of MoSi2, with solid SiO2 favoured", "475 to 500 °C": "etching; a dose converts or removes nearly all of the main solid within reach, so the amounts may depend on that assumed depth", "525 °C": "no growth of MoSi2, with solid SiO2 favoured", "550 to 575 °C": "etching, with solid SiO2 favoured; a dose converts or removes nearly all of the main solid within reach, so the amounts may depend on that assumed depth", "600 to 650 °C": "etching; a dose converts or removes nearly all of the main solid within reach, so the amounts may depend on that assumed depth"}, "°C": [100, 150, 200, 250, 300, 350, 400], "Mo in a cycle": [0, 0, 0, 0, 0, 0, 0], "Si in a cycle": [-0.014, -0.0086, 0, 0, -0.0054, -0.0052, 0], "Mo from the precursor alone": [0, 0, -0.024, "etches all within reach", "etches all within reach", "etches all within reach", "etches all within reach"], "still_changing_in_the_last_cycle": "100 to 150 and 525 °C", "where_the_film_loses_almost_only_Si,_which_can't_last": "50 to 75, 300 and 350 °C", "where_the_layer_swings_from_cycle_to_cycle_so_that_the_last_ones'_mean_is_given": "550 to 625 °C", "at_400_°C_where_the_cycles_give_no_growth": {"left_on_each_nm2": {"O*": 15, "SiO*": 2.0, "H*": 0.097}, "most_limiting_step": "None was confirmed. Making 2 OH* → H2O* + O* ten times faster both ways raises the growth a few cycles later from -2.5e-08 to 1.9e-07, the most of 29 tried that pile up no residue, but that gain fades. Over the last 20 of 200 more cycles the mean growth is -4.7e-09 with that haste, and -2.1e-09 without. No other step was followed so long."}}, "r²SCAN+rVV10": {"outcomes": {"50 to 650 °C": "no growth of MoSi2, with solid SiO2 favoured"}, "°C": [100, 150, 200, 250, 300, 350, 400], "Mo in a cycle": [0, 0, 0, 0, 0, 0, 0], "Si in a cycle": [0, 0, 0, -0.0082, -0.011, -0.012, 0], "Mo from the precursor alone": [0, 0, 0, 0, 0, 0, "etches all within reach"], "still_changing_in_the_last_cycle": "300 and 375 °C", "where_the_film_loses_almost_only_Si,_which_can't_last": "250 to 275, 325 to 350 and 625 to 650 °C", "at_400_°C_where_the_cycles_give_no_growth": {"left_on_each_nm2": {"O*": 15, "SiO*": 5.7, "H*": 0.65}}}, "optB88-vdW": {"outcomes": {"50 °C": "no growth of MoSi2, with solid MoCl2 favoured", "75 to 550 °C": "no growth of MoSi2, with solid SiO2 favoured", "575 to 600 °C": "etching, with solid SiO2 favoured; a dose converts or removes nearly all of the main solid within reach, so the amounts may depend on that assumed depth", "625 to 650 °C": "etching; a dose converts or removes nearly all of the main solid within reach, so the amounts may depend on that assumed depth"}, "°C": [100, 150, 200, 250, 300, 350, 400], "Mo in a cycle": [0, 0, 0, 0, 0, 0, 0], "Si in a cycle": [0, 0, 0, 0, 0, 0, -0.0079], "Mo from the precursor alone": [0, 0, 0, 0, "etches all within reach", "etches all within reach", "etches all within reach"], "still_changing_in_the_last_cycle": "550 °C", "where_the_film_loses_almost_only_Si,_which_can't_last": "50, 275, 400 to 425 and 500 to 525 °C", "where_the_layer_swings_from_cycle_to_cycle_so_that_the_last_ones'_mean_is_given": "575 to 650 °C", "at_400_°C_where_the_cycles_give_no_growth": {"left_on_each_nm2": {"O*": 15, "SiO*": 2.8, "H*": 0.28}}}, "RPBE": {"outcomes": {"50 to 100 °C": "no growth of MoSi2, with solid SiO2 favoured", "125 °C": "etching, with solid SiO2 favoured", "150 °C": "no growth of MoSi2, with solid SiO2 favoured", "175 to 250 °C": "etching, with solid SiO2 favoured", "275 °C": "etching, with solid SiO2 favoured; a dose converts or removes nearly all of the main solid within reach, so the amounts may depend on that assumed depth", "300 to 650 °C": "etching; a dose converts or removes nearly all of the main solid within reach, so the amounts may depend on that assumed depth"}, "°C": [100, 150, 200, 250, 300, 350, 400], "Mo in a cycle": [-0.016, -0.072, -0.73, -1.4, -5.0, -5.0, -5.0], "Si in a cycle": [-0.031, -0.14, -1.5, -2.9, -10, -10, -10], "Mo from the precursor alone": [0, "etches all within reach", "etches all within reach", "etches all within reach", "etches all within reach", "etches all within reach", "etches all within reach"], "still_changing_in_the_last_cycle": "150 °C", "at_150_°C_where_the_cycles_give_no_growth": {"left_on_each_nm2": {"O*": 13, "SiCl3*": 3.2, "H*": 0.13}}}, "rev-vdW-DF2, if every adsorbate crowds every other": {"50 to 525 °C": "no growth of MoSi2, with solid SiO2 favoured", "550 °C": "etching, with solid SiO2 favoured; a dose converts or removes nearly all of the main solid within reach, so the amounts may depend on that assumed depth", "575 to 650 °C": "etching; a dose converts or removes nearly all of the main solid within reach, so the amounts may depend on that assumed depth"}, "rev-vdW-DF2, if a metal atom can join or leave the film with one halogen, as at a kink": {"50 to 350 °C": "no growth of MoSi2, with solid SiO2 favoured", "375 to 500 °C": "etching; a dose converts or removes nearly all of the main solid within reach, so the amounts may depend on that assumed depth", "525 °C": "no growth of MoSi2, with solid SiO2 favoured", "550 to 575 °C": "etching, with solid SiO2 favoured; a dose converts or removes nearly all of the main solid within reach, so the amounts may depend on that assumed depth", "600 to 650 °C": "etching; a dose converts or removes nearly all of the main solid within reach, so the amounts may depend on that assumed depth"}}, "one_simulated_cycle": {"about": "Cycle 100 of rev-vdW-DF2's simulation at 400 °C, on each nm². Only the largest amounts are given.", "doses": [{"dose": "MoOCl4", "gases_given_off_less_taken_up": {"H2(g)": 0.027, "MoOCl4(g)": -0.012, "MoCl4(g)": 0.012}, "left_after_its_purge": {"O*": 15, "SiO*": 2.0}, "change_in_solids": {}}, {"dose": "SiCl4", "gases_given_off_less_taken_up": {"H2(g)": 0.011}, "left_after_its_purge": {"O*": 15, "SiO*": 2.0}, "change_in_solids": {}}, {"dose": "H2", "gases_given_off_less_taken_up": {"H2(g)": -0.046, "H2O(g)": 0.007}, "left_after_its_purge": {"O*": 15, "SiO*": 2.0, "H*": 0.097}, "change_in_solids": {}}]}, "simulated_window_up_to_400_°C": {"rev-vdW-DF2": "none", "r²SCAN+rVV10": "none", "optB88-vdW": "none", "RPBE": "none", "agreement": "No functional has one.", "rev-vdW-DF2, if every adsorbate crowds every other": "none", "rev-vdW-DF2, if a metal atom can join or leave the film with one halogen, as at a kink": "none"}}